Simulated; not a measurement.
{"material": "amorphous Ta₅₄Nb₂₁Zr₁₅Hf₁₀ oxide", "nominal_atomic_percent": {"Hf": 2.96, "Nb": 6.22, "O": 70.37, "Ta": 16.0, "Zr": 4.44}, "how_its_cells_were_made": "The learned potential PET-MAD-S 1.6 cooled 6 melts of about 99 atoms (starting temperature 3800 to 4400 K) at 84 to 96 K/ps, with its pressure corrected to DFT's, to 45% of their starting temperature, and then to 300 K in a few ps. VASP, in r²SCAN+rVV10 without spin, then relaxed each glass's atoms and volume at 0 K. Springs kept the hot anions from pairing. So fast a quench leaves more disorder than a real glass has, and the composition may really crystallise or unmix.", "cell": "Number 1 of 6. One cell's values scatter about the glass's.", "atoms_in_the_cell": {"Hf": 3, "Nb": 6, "O": 69, "Ta": 16, "Zr": 4}, "structure": {"method": "A learned potential's quench, last relaxed in r²SCAN+rVV10 by our DFT code.", "cubic_cell_side_angstrom": 11.151, "positions_angstrom": {"Hf": [[2.42, 3.59, 1.42], [3.7, 2.27, 7.77], [3.85, 8.9, 3.41]], "Nb": [[8.46, 10.72, 1.39], [1.75, 0.96, 4.99], [4.15, 6.72, 5.92], [0.68, 9.1, 10.95], [10.09, 8.87, 5.94], [0.38, 9.35, 3.07]], "O": [[4.82, 2.92, 9.63], [6.44, 2.82, 0.76], [3.17, 2.22, 5.78], [4.14, 10.32, 1.92], [4.74, 0.5, 7.7], [8.31, 9.98, 10.58], [1.34, 10.24, 1.37], [10.97, 10.44, 9.79], [10.06, 8.65, 3.87], [0.75, 8.76, 7.74], [2.69, 10.76, 3.83], [7.83, 2.67, 8.35], [3.96, 4.23, 2.9], [6.39, 0.25, 0.88], [0.86, 9.16, 5.2], [4.35, 6.81, 3.93], [8.47, 0.19, 3.25], [1.45, 4.12, 5.83], [4.25, 4.82, 5.63], [9.23, 1.3, 0.79], [8.61, 0.41, 8.03], [2.31, 8.95, 10.46], [7.18, 9.2, 1.68], [10.06, 9.94, 1.6], [5.67, 7.59, 6.42], [6.52, 5.54, 2.18], [0.2, 7.92, 1.36], [10.05, 2.43, 3.09], [6.48, 9.74, 7.85], [3.58, 9.23, 8.06], [2.32, 3.87, 10.64], [3.78, 1.93, 1.0], [5.6, 8.81, 10.27], [0.19, 1.74, 5.45], [3.51, 8.64, 5.41], [2.15, 11.13, 6.57], [6.77, 0.08, 5.91], [2.79, 5.79, 1.34], [8.91, 4.12, 1.06], [5.66, 9.37, 4.24], [1.93, 8.12, 3.1], [10.92, 3.09, 10.49], [4.29, 11.02, 10.57], [10.94, 6.87, 6.45], [1.09, 1.91, 1.26], [0.27, 5.04, 8.41], [2.45, 6.52, 9.4], [7.26, 4.87, 9.97], [6.36, 0.71, 9.46], [9.9, 10.65, 5.76], [2.32, 2.3, 3.47], [9.33, 8.78, 7.79], [2.14, 1.69, 8.86], [10.88, 2.49, 7.91], [8.19, 8.53, 5.48], [2.47, 6.95, 6.83], [8.58, 1.98, 5.68], [5.01, 5.2, 0.26], [5.09, 5.42, 8.19], [0.54, 4.35, 1.68], [1.91, 5.46, 3.96], [2.76, 4.03, 8.18], [10.68, 6.16, 3.61], [4.73, 7.89, 1.7], [9.95, 4.34, 5.45], [0.28, 0.12, 3.63], [7.94, 4.95, 7.16], [11.11, 7.53, 9.88], [5.75, 2.77, 7.17]], "Ta": [[6.79, 1.06, 7.57], [6.65, 4.3, 8.23], [1.02, 3.22, 9.05], [5.57, 9.58, 0.84], [6.59, 9.31, 5.83], [2.19, 9.24, 6.67], [10.38, 2.77, 1.14], [4.95, 10.08, 8.94], [9.27, 10.18, 9.04], [2.92, 3.89, 4.65], [7.13, 4.5, 0.67], [4.64, 5.95, 2.08], [5.31, 1.55, 10.94], [0.19, 5.49, 5.21], [9.67, 1.12, 4.37], [0.88, 6.81, 8.43]], "Zr": [[2.5, 0.54, 1.95], [3.75, 5.07, 9.71], [0.96, 6.3, 2.22], [9.34, 3.27, 7.01]]}}, "density": {"method": "The volume that VASP's r²SCAN+rVV10 gave after the learned potential's quench.", "known_error": "It was 4% from the measured density (root mean square) in 45 oxide glasses and dense films.", "g_per_cm3": 6.54}, "thermal_conductivity": {"method": "Calculated by the harmonic theory of Allen and Feldman, in r²SCAN+rVV10 without spin, by our plane-wave PAW DFT code. That relaxed the cell's atoms again at its volume, to 0.003 eV/Å, and found its force constants by perturbation theory, at 500 eV and Γ. They were interpolated to 4×4×4 wavevectors, with the long-ranged forces of the Born charges. A mode's diffusivity sums its couplings to the others by the heat flux, and we gave that sum's delta function a Gaussian's standard deviation of 1.2 meV, which is four spacings of the lower half of the modes. The modes have Bose–Einstein statistics, and the structure is frozen at every temperature. Anharmonicity, the long free paths of sound waves, any electrons' heat and a film's interfaces are left out.", "known_error": "It usually reads low, and it failed its check on films. For about 55 bulk oxide glasses at room temperature, it gave a median 0.8 of the measured value, and 0.65 to 1.1 for eight in ten. About a quarter of those were measured as diffusivities, which we multiplied by our own heat capacities. For 19 oxide and nitride films the median was 0.8 too, but that range was 0.5 to 1.6, and it predicted the changes between one laboratory's films no better than assuming none. In–Zn and In–Ga–Zn oxides read 0.45 to 0.75, and no oxide of Hf or Zr could be checked. Other temperatures are nearly unchecked, and the cold values can be much lower still, as Si₃N₄'s was at 100 K.", "at_300_k_w_per_m_k": 0.65, "along_x_y_and_z_at_300_k_w_per_m_k": [0.593, 0.659, 0.697], "by_temperature_w_per_m_k": {"100 K": 0.34, "150 K": 0.454, "200 K": 0.539, "250 K": 0.603, "300 K": 0.65, "400 K": 0.711, "500 K": 0.748, "600 K": 0.77}}, "dielectric_response": {"method": "Perturbation theory in r²SCAN+rVV10 by our DFT code, on a shifted 2×2×2 mesh, with the ions' part from the harmonic modes at Γ. One soft mode can dominate that part in a cell.", "known_error": "These weren't themselves checked against measurements. In 356 oxide cells both constants were a median 2% above those of a method in VASP, whose static constant erred by about 25% against measured oxides. That one was 1.6 to 1.8 times too high for five of nine films with much La or Zr, and only 0.4 to 0.6 of the four highest measured constants, those of Nb₂O₅, SrTa₂O₆, LaLuO₃ and a bismuth borate.", "electronic_dielectric_constant": 4.19, "static_dielectric_constant": 19.0, "mean_born_charges_e": {"Hf": 5.04, "Nb": 5.89, "O": -2.41, "Ta": 5.9, "Zr": 5.27}}, "run_times": ["r²SCAN+rVV10 relaxation, perturbation theory with a field and Allen–Feldman sums in our DFT code (98 atoms): 669 s on 16 vCPUs (AMD EPYC)."]}